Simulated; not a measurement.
{"formula": "Ba3NiTa2O9", "space_group": "P-3m1", "property": "relaxed structure and ground state", "method": {"name": "B3LYP", "program": "dft", "in_general": "The crystal is relaxed with density functional theory in a plane-wave PAW code, using B3LYP, a hybrid functional that was fitted to molecules, with a fifth of exact exchange, with spin. DFT starts from a learned potential's guess (PET-MAD or PET-OMat) where that lies near the starting structure, and from the starting structure too where the guess goes far. A few collinear magnetic orders are tried wherever a moment survives, and the relaxation keeps the starting symmetry unless such an order lowers it. All this is at 0 K, for perfectly ordered crystals, without zero-point energy, spin–orbit coupling, a Hubbard U or long-range dispersion forces. Here r²SCAN relaxes each crystal first and searches its magnetic orders. B3LYP then relaxes it again on a coarser k-mesh, and its energy is corrected to the usual mesh by the change that r²SCAN shows between the two. In HSE06, where we tested it, that leaves an error of about 2 meV per atom in an insulator, and up to 20 in a metal. Where both functionals give a crystal no moments and a gap of over 0.15 eV, and r²SCAN shows that the coarser mesh displaces its structure, that is corrected in the same way.", "caveats": ["Elemental Ni's magnetic order and energy are in doubt, since its d orbitals have several states. In our tests in HSE06, a ferromagnet of lower symmetry lay 0.05 eV per atom below the cubic one that was compared."]}, "notes": ["Elemental Ni's magnetic order and energy are in doubt, since its d orbitals have several states. In our tests in HSE06, a ferromagnet of lower symmetry lay 0.05 eV per atom below the cubic one that was compared."], "structure": {"cell": {"a": 5.817, "c": 7.157}, "sites": [["Ba", "1a", 0, 0, 0], ["Ba", "2d", "1/3", "2/3", 0.3385], ["Ni", "1b", 0, 0, 0.5], ["Ta", "2d", "1/3", "2/3", 0.8237], ["O", "3e", 0.5, 0, 0], ["O", "6i", 0.1725, 0.8275, 0.6763]], "relaxed_in": "B3LYP", "starting_structure": "a measured one from the Crystallography Open Database", "before_relaxation": {"space_group": "P-3m1", "cell": {"a": 5.755, "c": 7.075}, "sites": [["Ba", "1a", 0, 0, 0], ["Ba", "2d", "1/3", "2/3", 0.3365], ["Ni", "1b", 0, 0, 0.5], ["Ta", "2d", "1/3", "2/3", 0.8226], ["O", "3e", 0.5, 0, 0], ["O", "6i", 0.1695, 0.8305, 0.6743]]}}, "values": {"volume_Å3_per_atom": 13.98, "density_g_per_cm3": 7.73, "formation_energy_eV_per_atom": -3.061, "band_gap_eV": 5.27, "least_direct_gap_eV": 5.3, "magnetic_order": "antiferromagnetic", "net_spin_moment_μB_per_formula_unit": 0.0, "largest_atomic_spin_moment_μB": 1.73}, "measured": ["Measured at an unlisted temperature: a = 5.755 Å and c = 7.075 Å (Lufaso, Chemistry of Materials, 2004; COD 4000402). The relaxed volume is 3.4% larger. In the measured cell, the relaxed fractional coordinates put every atom within 0.04 Å of its measured place."], "notes_on_the_results": {"notes": ["Relaxed Ba₃NiTa₂O₉: space group P-3m1, 15 atoms in the primitive cell, 13.98 Å³ per atom, 7.73 g/cm³", "Neighbours: Ba1 has 12 O (6 at 2.90 and 6 at 2.91 Å) [BaO₁₂ cuboctahedron]. Ba2 has 12 O (9 at 2.91 and 3 at 2.95 Å) [BaO₁₂ cuboctahedron]. Ni has 6 O at 2.15 Å [NiO₆ octahedron]. Ta has 6 O (3 at 1.93 and 3 at 2.10 Å) [TaO₆ octahedron]. O1 has 2 Ta at 2.10 Å (180° apart) and 4 Ba (2 at 2.91 and 2 at 2.95 Å). O2 has 1 Ta at 1.93 Å, 1 Ni at 2.15 Å (Ta–O–Ni 177°) and 4 Ba (1 at 2.90 and 3 at 2.91 Å). The shortest Ba–Ta distance is 3.47 Å and Ba–Ni 3.55 Å.", "Formation energy: −3.061 eV per atom, from bcc Ba (space group Im-3m), ferromagnetic fcc Ni (space group Fm-3m), bcc Ta (space group Im-3m) and O₂ molecules.", "Magnetism: antiferromagnetic, with no net moment. Spins are opposed in 2/3 of the Ni–Ni pairs at 5.82 Å and in none at 7.16 Å. The spins form alternating (100) layers, 5.0 Å apart. The moments within atomic spheres, whose radii are about 0.4 of each atom's shortest bond and so grow with it, are Ni ±1.73, O2 ±0.04 μB. r²SCAN searched the magnetic orders from five collinear starts, and its best with opposed spins was then relaxed in B3LYP, as were parallel spins. In B3LYP it lies 1.1 meV per Ni below them. In r²SCAN itself, the best order with opposed spins lies 1.4 meV per Ni below parallel spins.", "r²SCAN had relaxed the crystal to 13.56 Å³ per atom.", "Band gap (B3LYP): 5.27 eV, indirect. The least direct gap is 5.30 eV. That is in the zone of the magnetic cell, which is twice as large as the crystal's primitive cell and folds its bands. On this structure r²SCAN's gap is 3.05 eV, and direct."]}, "run_times": {"this_calculation": ["r²SCAN single point, 8 runs: from 7 s (15 atoms, 36 k-points, spin-polarised) to 35 s (30 atoms, 18 k-points, spin-polarised, light settings) on 4 vCPUs, summing to 2.5 min.", "r²SCAN single point, 6 runs (spin-polarised): from 6 s (15 atoms, 243 k-points) to 29 s (30 atoms, 144 k-points) on 16 vCPUs (AMD EPYC), summing to 71 s.", "r²SCAN relaxation (15 atoms, 4×4×4 k-mesh, spin-polarised, 6 steps): 9 s on 16 vCPUs (AMD EPYC).", "B3LYP single point, 2 runs (spin-polarised): 37 s (15 atoms, 36 k-points) and 40 s (30 atoms, 18 k-points) on 16 vCPUs (AMD EPYC).", "PBEsol+U single point, 2 runs (spin-polarised): 5 s (15 atoms, 18 k-points) and 9 s (30 atoms, 8 k-points) on 4 vCPUs (AMD EPYC).", "B3LYP single point, 2 runs (spin-polarised): 40 s (15 atoms, 36 k-points) and 4.6 min (30 atoms, 18 k-points) on 16 vCPUs (AMD EPYC).", "B3LYP relaxation, 2 runs (spin-polarised, 5 steps): 2.2 min (15 atoms, 36 k-points) and 3.0 min (30 atoms, 18 k-points) on 16 vCPUs (Intel Xeon).", "r²SCAN single point with band energies, 2 runs (30 atoms, 90 k-points, spin-polarised): 38 s (bands at 72 k-points) and 77 s (bands at 26 k-points) on 16 vCPUs (AMD EPYC).", "B3LYP single point with band energies (30 atoms, 18 k-points, bands at 6 k-points, spin-polarised): 53 s on 16 vCPUs (AMD EPYC).", "Together these used 4.4 vCPU-hours."]}}